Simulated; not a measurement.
{"formula": "Ba2AuIn", "space_group": "P4/mmm", "property": "Bader charges", "method": {"name": "r²SCAN, with Bader's analysis of the density", "program": "our DFT code", "known_error": "In our tests on over 100 crystals, our DFT code's and VASP's mean charges of an element differed by 0.01 e in the median, and by about 0.3 e at most, in perchlorates, where our DFT code's match a calculation with all the electrons."}, "notes": ["A Bader charge is not an oxidation state: in a salt it's usually smaller, and in an alloy it also counts how the atoms share the space.", "Our own script averages the atoms' charges, and gives any maximum of the density on a bond between two like atoms of a non-metal or metalloid to those atoms.", "Electrons between the atoms, as in an electride, count as an atom's unless the density has a maximum there.", "The values leave out spin–orbit coupling."], "values": {"mean_charges_e": {"Ba": 1.16, "Au": -1.23, "In": -1.1}, "mean_basin_volumes_Å3": {"Ba": 29.3, "Au": 37.2, "In": 44.5}}, "structure": {"cell": {"a": 4.013, "c": 8.712}, "sites": [["Ba", "2g", 0, 0, 0.2297], ["Au", "1c", 0.5, 0.5, 0], ["In", "1d", 0.5, 0.5, 0.5]], "relaxed_in": "r²SCAN", "starting_structure": "a calculated one from the Alexandria database"}, "ground_state": {"method": "r²SCAN", "program": "our DFT code", "energy_above_hull_meV_per_atom": 55, "magnetic_order": "none"}, "run_times": {"this_property": ["Our DFT code, r²SCAN single point with Bader charges (4 atoms, 1,440 k-points): 16 s on 4 vCPUs (AMD EPYC)."]}}